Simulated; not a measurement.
{"formula": "Y2Ti2Ge2C", "space_group": "I4/mmm", "property": "Bader charges", "method": {"name": "r²SCAN, with Bader's analysis of the density", "program": "our DFT code", "known_error": "In our tests on over 100 crystals, our DFT code's and VASP's mean charges of an element differed by 0.01 e in the median, and by about 0.3 e at most, in perchlorates, where our DFT code's match a calculation with all the electrons."}, "notes": ["A Bader charge is not an oxidation state: in a salt it's usually smaller, and in an alloy it also counts how the atoms share the space.", "Our own script averages the atoms' charges, and gives any maximum of the density on a bond between two like atoms of a non-metal or metalloid to those atoms.", "Electrons between the atoms, as in an electride, count as an atom's unless the density has a maximum there.", "The remaining notes are on the crystal's structure and ground state.", "r²SCAN can give a metal moments that are too large, or that the real one lacks, and can choose the wrong order."], "structure": {"cell": {"a": 4.172, "c": 15.027}, "sites": [["Y", "4e", 0, 0, 0.1667], ["Ti", "4c", 0, 0.5, 0], ["Ge", "4e", 0, 0, 0.3737], ["C", "2a", 0, 0, 0]], "relaxed_in": "r²SCAN", "starting_structure": "a calculated one from the Alexandria database"}, "values": {"mean_charges_e": {"Y": 1.62, "Ti": 1.42, "Ge": -2.01, "C": -2.07}, "mean_basin_volumes_Å3": {"Y": 16.7, "Ti": 10.3, "Ge": 31.4, "C": 13.9}}, "ground_state": {"method": "r²SCAN", "program": "our DFT code", "energy_above_hull_meV_per_atom": 5, "magnetic_order": "ferromagnetic"}, "run_times": {"this_property": ["Our DFT code, r²SCAN single point with Bader charges (7 atoms, 784 k-points, spin-polarised): 73 s on 4 vCPUs (AMD EPYC)."]}}